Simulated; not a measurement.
{"material": "amorphous Sb₁₀Se₉₀", "nominal_atomic_percent": {"Sb": 10.0, "Se": 90.0}, "how_its_cells_were_made": "A learned potential (a NEP) cooled 6 melts of about 100 atoms (starting temperature 1200 K) at 0.7 K/ps, under 0.3 GPa, and another, PET-MAD, annealed them. VASP, in r²SCAN+rVV10 without spin, then relaxed each glass's atoms and volume at 0 K. The melts were cooled under a load, which was chosen to bring six trial glasses near their measured densities. So fast a quench leaves more disorder than a real glass has, and the composition may really crystallise or unmix.", "cell": "Number 3 of 6. One cell's values scatter about the glass's.", "atoms_in_the_cell": {"Sb": 10, "Se": 90}, "structure": {"method": "A learned potential's quench, last relaxed in r²SCAN+rVV10 by our DFT code.", "cubic_cell_side_angstrom": 14.576, "positions_angstrom": {"Sb": [[8.8, 13.03, 7.8], [0.16, 0.34, 6.66], [2.9, 13.45, 4.06], [9.71, 8.24, 11.05], [7.74, 12.24, 11.63], [1.36, 4.17, 0.87], [4.94, 13.42, 7.79], [8.05, 5.59, 13.14], [11.69, 3.2, 6.16], [3.87, 7.63, 1.37]], "Se": [[7.73, 6.93, 9.95], [12.69, 1.95, 9.78], [4.52, 5.03, 9.43], [2.5, 2.32, 3.44], [12.92, 3.84, 8.54], [6.42, 9.29, 5.3], [10.66, 11.59, 0.84], [13.64, 11.33, 6.65], [11.92, 5.92, 6.14], [2.43, 3.96, 9.17], [9.58, 3.0, 7.96], [6.92, 2.79, 11.06], [12.73, 14.38, 12.61], [11.31, 13.89, 1.09], [5.5, 3.6, 12.67], [10.63, 11.01, 3.88], [14.0, 13.0, 11.1], [4.65, 3.12, 4.0], [0.57, 8.24, 5.39], [0.37, 14.05, 4.22], [5.96, 14.44, 1.88], [8.94, 6.6, 4.68], [2.24, 12.72, 0.51], [5.1, 11.95, 13.71], [9.45, 0.74, 4.14], [1.42, 7.71, 12.34], [12.53, 13.11, 9.31], [4.9, 1.37, 7.12], [11.19, 11.24, 9.93], [2.97, 12.33, 6.4], [14.39, 7.92, 8.99], [9.06, 3.82, 11.51], [14.44, 10.35, 4.65], [5.36, 10.24, 3.4], [6.21, 0.44, 14.05], [6.64, 7.0, 4.83], [14.41, 0.57, 14.05], [4.56, 5.64, 11.64], [11.49, 14.34, 3.41], [13.59, 6.47, 2.73], [6.95, 10.81, 1.78], [11.74, 5.18, 2.1], [3.75, 5.17, 0.59], [2.83, 10.1, 9.98], [10.35, 1.27, 9.2], [6.71, 5.04, 1.88], [12.19, 0.53, 6.31], [3.3, 6.58, 3.69], [12.3, 10.54, 14.1], [10.33, 12.03, 11.99], [5.44, 9.65, 13.3], [13.84, 7.65, 11.39], [0.84, 2.86, 6.21], [11.95, 9.79, 7.16], [12.57, 3.03, 1.34], [14.14, 9.87, 0.87], [9.66, 7.59, 2.63], [7.8, 9.77, 13.1], [6.23, 9.95, 8.36], [2.42, 13.48, 11.32], [6.81, 12.75, 6.14], [8.72, 4.42, 0.83], [14.4, 7.53, 0.75], [2.51, 1.83, 1.1], [9.93, 10.48, 6.08], [11.3, 3.03, 13.94], [2.03, 9.94, 12.32], [7.68, 13.0, 2.37], [8.26, 14.2, 13.44], [7.64, 14.31, 9.7], [5.79, 1.28, 4.88], [14.27, 3.28, 11.93], [11.47, 8.88, 3.31], [2.93, 8.27, 5.28], [9.88, 3.02, 4.16], [2.42, 11.39, 2.41], [5.92, 8.45, 10.14], [10.24, 6.97, 13.25], [8.44, 10.65, 8.98], [4.67, 12.67, 11.47], [11.33, 6.54, 9.7], [1.53, 4.42, 12.88], [14.52, 13.33, 0.97], [2.5, 1.19, 11.76], [13.86, 3.5, 4.6], [6.5, 7.31, 1.17], [2.81, 1.69, 9.4], [12.42, 4.61, 12.59], [10.3, 6.8, 7.56], [2.13, 8.04, 9.15]]}}, "density": {"method": "The volume that VASP's r²SCAN+rVV10 gave after the learned potential's quench.", "known_error": "It was about 4% under the measured density in 32 chalcogenide glasses and films.", "g_per_cm3": 4.46}, "thermal_conductivity": {"method": "Calculated by the harmonic theory of Allen and Feldman, in r²SCAN+rVV10 without spin, by our plane-wave PAW DFT code. That relaxed the cell's atoms again at its volume, to 0.003 eV/Å, and found its force constants by perturbation theory, at 300 eV and Γ. They were interpolated to 4×4×4 wavevectors. The long-ranged forces of the Born charges are left out in this cell, where the filled and empty levels at that k-point, which may be a defect's, lie within 0.5 eV, and the levels there are smeared by 0.05 eV. A mode's diffusivity sums its couplings to the others by the heat flux, and we gave that sum's delta function a Gaussian's standard deviation of 0.34 meV, which is four spacings of the lower half of the modes. The modes have Bose–Einstein statistics, and the structure is frozen at every temperature. Anharmonicity, the long free paths of sound waves, any electrons' heat and a film's interfaces are left out.", "known_error": "It usually reads low, and it failed its check on changes. For about 35 chalcogenide glasses and films at room temperature, it gave a median of about 0.75 of the measured value, and 0.6 to 1.15 for eight in ten. Most bulk selenides read about 0.7, as did Ge₂Sb₂Te₅, the best-measured film, while one laboratory's films and two Te-rich glasses mostly read high. It followed the changes among bulk Ge–Ga–Se glasses, but among like tellurides it did worse than assuming none. Other temperatures are unchecked, and many such glasses soften or crystallise below 600 K.", "at_300_k_w_per_m_k": 0.129, "along_x_y_and_z_at_300_k_w_per_m_k": [0.131, 0.121, 0.134], "by_temperature_w_per_m_k": {"100 K": 0.12, "150 K": 0.125, "200 K": 0.127, "250 K": 0.128, "300 K": 0.129, "400 K": 0.129, "500 K": 0.129, "600 K": 0.13}}, "run_times": ["r²SCAN+rVV10 relaxation, perturbation theory and Allen–Feldman sums in our DFT code (100 atoms): 1,405 s on 16 vCPUs (AMD EPYC)."]}